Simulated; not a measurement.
{"formula": "Cu2InAlSeS3", "space_group": "P1", "property": "surface energy and band edges", "of": {"face": "(1 0 -1)", "terminations": ["Cu, with Se at 0.52 Å beneath it as cut", "S, with Al at 0.72 Å beneath it as cut"]}, "method": {"name": "r²SCAN on a slab, with HSE06 for the band edges that are marked so", "program": "dft", "known_error": "In our tests on ten faces, ionisation energies were on average 0.4 eV off in HSE06 and 0.8 in r²SCAN, and up to 1.1 and 1.7 too low (MgO), and seven faces' affinities 0.3 and 0.4 eV off on average, and up to 0.9 and 1.2; the surface energy is untested."}, "notes": ["The cut breaks 9.0 Cu–S (2.29 to 2.32 Å) and 3.0 Al–Se (2.39 Å) bonds per nm², for the two new faces together.", "The slab's two sides differ, so its energy and stress are their means, and any pair of numbers is in the order of the terminations.", "The slab is bare and stoichiometric. A learned potential (PET-OMat) chose its cut and starting positions, from which r²SCAN relaxed it, with its middle held. A reconstruction may have been missed.", "The remaining notes are on the crystal's structure and ground state.", "r²SCAN puts Cu's and Ag's filled d levels too high, so such a compound's gap is typically 0.6 to 1.1 eV too narrow, and can close."], "caution": "Some of these results are doubtful; see the notes after them.", "values": {"mean_surface_energy_J_per_m2": 0.52, "ionisation_energy_eV": [5.07, 5.62], "electron_affinity_eV": [4.05, 4.59], "ionisation_energy_hse06_eV": [5.72, 6.27], "electron_affinity_hse06_eV": [3.84, 4.4], "mean_tensile_surface_stress_averaged_over_directions_N_per_m": 0.1, "outer_atoms_move_out_from_slab_middle_A": [{"Cu": -0.91}, {"S": -0.1}]}, "structure": {"cell": {"a": 5.475, "b": 5.48, "c": 6.693, "alpha": 113.85, "beta": 114.16, "gamma": 90.2}, "sites": [["Cu", "1a", 0, 0, 0], ["Cu", "1a", 0.2052, 0.7333, 0.4714], ["In", "1a", 0.7319, 0.26, 0.4843], ["Al", "1a", 0.4743, 0.516, 0.9921], ["Se", "1a", 0.5916, 0.1204, 0.7517], ["S", "1a", 0.1283, 0.6495, 0.753], ["S", "1a", 0.3371, 0.392, 0.2228], ["S", "1a", 0.8527, 0.8568, 0.2224]], "relaxed_in": "r²SCAN", "starting_structure": "a calculated one from the Open Quantum Materials Database", "slab": {"atoms": 40, "thickness_A": 24.5, "surface_cell": {"a": 5.48, "b": 6.69, "gamma": 114.0}}}, "ground_state": {"method": "r²SCAN", "program": "dft", "energy_above_hull_meV_per_atom": 25, "magnetic_order": "none"}, "notes_on_the_results": {"notes": ["Relaxing moves Cu atoms by up to 1.1 Å, so the values are of a face that has rearranged, and may no longer end as it was cut.", "Another cut of this face gives 0.51 J/m², as the mean of its two sides."]}, "run_times": {"this_property": ["The learned potential PET-OMat, first guess at the structure, which DFT may not use (8 atoms): 8 s on 4 vCPUs (Intel Xeon).", "The learned potential PET-OMat, screening and relaxations of candidate slabs, 3 runs (at most 128 atoms): from 55 s (1 face) to 5.6 min (14 faces) on 16 vCPUs, summing to 7.7 min.", "r²SCAN single point, 10 runs (40 atoms, 12 k-points, cell with vacuum): 21 to 41 s each on 16 vCPUs (AMD EPYC), summing to 4.6 min.", "r²SCAN single point, 13 runs: from 14 s (8 atoms, 60 k-points) to 64 s (24 atoms, 12 k-points, cell with vacuum) on 4 vCPUs (AMD EPYC), summing to 8.2 min.", "r²SCAN relaxation in a fixed cell, 10 runs (9 k-points, cell with vacuum, 5 steps): from 22 s (24 atoms) to 47 s (40 atoms) on 16 vCPUs (AMD EPYC), summing to 5.1 min.", "r²SCAN single point with band energies, 5 runs (40 atoms, 12 k-points, bands at 29 k-points, cell with vacuum): 69 to 91 s each on 16 vCPUs (AMD EPYC), summing to 6.3 min.", "r²SCAN single point with band energies, 2 runs (8 atoms, bands at 1 k-point): 14 s (48 k-points) and 22 s (100 k-points) on 4 vCPUs (AMD EPYC).", "HSE06 single point with band energies (8 atoms, 100 k-points, bands at 1 k-point): 38 s on 16 vCPUs (AMD EPYC).", "HSE06 single point, 5 runs (24 atoms, 6 k-points, cell with vacuum): 4.2 to 7.3 min each on 16 vCPUs (AMD EPYC), summing to 27 min.", "Together these used 14 vCPU-hours.", "These runs were for 5 cuts of its faces together."]}}